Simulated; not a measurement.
{"formula": "FeZn2Al", "space_group": "I4/mmm", "property": "optical response and colour of a metal", "method": {"name": "r²SCAN", "program": "dft", "known_error": "In our tests on 21 metals, its reflectance near 633 nm missed the measured one by 4 percentage points in the median, but by 19 to 28 in copper, TiN and AuAl₂, and in an earlier test by 38 in VN."}, "notes": ["The spectrum is that of independent particles, without local fields or spin–orbit coupling. The free electrons' damping isn't calculated, but taken as 0.1 eV. The transitions between bands are smeared by 0.1 eV, and their lifetimes, which would smooth peaks and dips, are left out.", "A reflectance is a flat surface's at normal incidence, and the colour is that of its mirror reflection in daylight. They and ε are means over polarisations. The film is free-standing and has that mean ε, and the sunlight is AM1.5G. The sphere is far smaller than the wavelength, and a value for a range is a mean over photon energy. The dip is the lowest clear local minimum from 390 to 750 nm, and its place is only rough.", "These are the figures of the magnetic order that is given, and can change much with that order. The plasma energy and colour can be far off if the moments are false.", "The lowest plasmon is taken as the first energy at which ε₁ rises through zero with an ε₂ under 2, or under 5 if that zero is sharp. The strongest peak of energy loss can lie far higher. Over 8 eV ε₁ often grazes zero, so the plasmon can be many eV wide, and another zero could have counted. Its energy hasn't been tested against measurement.", "The remaining notes are on the crystal's structure and ground state.", "r²SCAN puts the magnetic metals Cr, Fe and Co too low in energy beside many of their compounds, so one that has been made can seem unstable, most of all where that element is among its competing phases.", "r²SCAN can give a metal moments that are too large, or that the real one lacks, and can choose the wrong order."], "values": {"unscreened_plasma_energy_of_free_electrons_eV": 3.28, "least_unscreened_plasma_energy_over_polarisations_eV": 3.11, "polarisation_of_plasmon_and_onset": "none, as they are those of the mean ε", "lowest_plasmon_eV": 15.55, "interband_onset_eV": null, "reflectance_percent": {"450 nm": 62, "550 nm": 55, "633 nm": 53, "650 nm": 53}, "permittivity_at_633_nm": {"ε1": 13, "ε2": 26}, "dip_in_reflectance": {"wavelength_nm": 670, "reflectance_percent": 52}, "interband_ε2": {"0.5 eV": 26, "0.75 eV": 24, "1 eV": 30, "1.25 eV": 33, "1.5 eV": 28, "2 eV": 26, "3 eV": 25, "5 eV": 13}, "colour_CIELAB": {"L*": 79, "a*": 0, "b*": -5, "C*": 5}, "sunlight_absorbed_by_an_opaque_piece_percent": 44, "daylight_through_a_10_nm_film_percent": 14, "width_of_hyperbolic_range_eV": 0.0, "absorption_of_a_small_sphere_in_water_um2_per_um3": {"400 to 700 nm": 7.9, "700 to 1350 nm": 3.5}, "mean_interband_ε2_from_800_to_2500_nm": 28}, "structure": {"cell": {"a": 3.64, "c": 7.907}, "sites": [["Fe", "2a", 0, 0, 0], ["Zn", "4d", 0, 0.5, 0.25], ["Al", "2b", 0, 0, 0.5]], "relaxed_in": "r²SCAN", "starting_structure": "a calculated one from the Alexandria database"}, "ground_state": {"method": "r²SCAN", "program": "dft", "energy_above_hull_meV_per_atom": 40, "magnetic_order": "antiferromagnetic"}, "notes_on_the_results": {"notes": ["The free electrons' plasma energy is 3.28 eV (3.4 across c and 3.1 along c). The mean ε₁ first rises through zero at 0.54 eV, but with an ε₂ of 29 that is too damped to count as a plasmon. The lowest zero that is sharp, or has little loss, is the plasmon at 15.55 eV.", "Up to 8 eV, the mean ε₂ of the transitions between bands has local peaks of 33 at 1.3 eV and 32 at 2.6 eV. It is already over 1 at 0.3 eV, the lowest energy that is looked at, so no onset is given. A clear window, in which it stays under 1 just above the plasmon, is looked for only where the plasmon lies under 5 eV.", "At 633 nm, depending on the polarisation, it reflects 54% across c and 52% along c, a contrast of 2 points.", "The absorption of a small sphere of it in water has no strong, clear peak between 0.5 and 5 eV, but rises to 41 μm² per μm³ by 5 eV. The sphere's plasmon needs ε₁ near −3.5 and a small ε₂.", "From 2.68 eV to 2.93 eV, ε₁ is negative for one polarisation and positive for another. But to count as hyperbolic it has to be larger in size than ε₂ in both, and no such range is 0.05 eV wide. Within that stretch it comes nearest at 2.80 eV, where ε is −6.8 + 34i across c and 5.4 + 28i along c."]}, "run_times": {"this_property": ["r²SCAN single point with independent-particle optics (8 atoms, 800 k-points, 400-point k-mesh for the optics, 88 bands, k·p interpolation between the k-points, spin-polarised): 55 s on 4 vCPUs (AMD EPYC)."]}}